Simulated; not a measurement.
{"formula": "K3Ce2NpN6", "space_group": "C2/m", "property": "effective masses", "method": {"name": "r²SCAN without spin–orbit coupling or phonons, as the bare bands' conductivity masses, averaged over each edge's carriers at 300 K", "program": "The DFT code and BoltzTraP2 26.3.1"}, "notes": ["A carrier's mass is the harmonic mean over directions.", "The distance to the next band is the least at one k-point, among the states within 0.1 eV of the edge.", "A density-of-states mass gives the effective density of states at 300 K, and can lie under the conductivity mass where a band isn't parabolic.", "Values are capped at 50 mₑ. A heavier mass is only rough, and the interpolation's noise can make it far too light.", "In reality an actinide's 5f bands are much changed by spin–orbit coupling and by correlation, which are left out, so the figures for any edge that is made of them are only a rough guide.", "Coordinates of k are in the reciprocal axes of the conventional cell.", "The remaining notes are on the crystal's structure and ground state.", "With spin–orbit coupling a gap in r²SCAN is usually too narrow, so it needn't be nearer the real one than the gap without."], "caution": "Some of these results are doubtful; see the notes after them.", "values": {"electron_mass_mₑ": 32, "electron_masses_by_direction_mₑ": {"at 4° from the normal to the ab plane": 19, "at 4° from a": 43, "along b": "over 50"}, "electron_density_of_states_mass_mₑ": 15, "effective_density_of_conduction_states_at_300_K_per_cm3": 1.5e+21, "conduction_bottom_at": "zone-boundary point k = (0, 0, 0.5)", "distance_to_the_next_conduction_band_eV": 0.39, "hole_mass_mₑ": 2.2, "hole_masses_by_direction_mₑ": {"along a": 1.5, "along b": 1.6, "normal to the ab plane": 20}, "hole_density_of_states_mass_mₑ": 4.8, "effective_density_of_valence_states_at_300_K_per_cm3": 2.6e+20, "valence_top_at": "zone-boundary point k = (0, 0, 0.5)", "distance_to_the_next_valence_band_eV": 0.22}, "structure": {"cell": {"a": 6.161, "b": 10.674, "c": 6.671, "beta": 107.95}, "sites": [["K", "2a", 0, 0, 0], ["K", "4g", 0, 0.3347, 0], ["Ce", "4h", 0, 0.1667, 0.5], ["Np", "2d", 0, 0.5, 0.5], ["N", "4i", 0.2516, 0, 0.6633], ["N", "8j", 0.2061, 0.3484, 0.664]], "relaxed_in": "r²SCAN", "starting_structure": "a calculated one from the Alexandria database"}, "ground_state": {"method": "r²SCAN", "program": "dft", "energy_above_hull_meV_per_atom": 23, "magnetic_order": "none"}, "notes_on_the_results": {"notes": ["Electrons, whose edge lies at the zone-boundary point k = (0, 0, 0.5): 18.6 mₑ at 4° from the normal to the ab plane, 42.8 at 4° from a and 63 along b, with a harmonic mean of 32.3. Their density-of-states mass, with all bands and valleys, is 15.0 mₑ. At the edge's own wavevector, the next band lies 0.58 eV higher. Among the states within 0.1 eV of the edge, that vertical distance falls to about 0.39 eV.", "The gap of these bands, 1.01 eV, is well under HSE06's with spin–orbit coupling, 2.21, so their edges may be other states than the real ones, or have other shapes.", "The conduction band may be cerium's 4f, which r²SCAN misplaces.", "The remaining notes are on the crystal's structure and ground state.", "At its size, the gap in r²SCAN is typically 20 to 40% too narrow, by our tests, and can be under half the real one."], "on_the_method": {"known_error": "We have no test on bands as narrow as its electrons', whose masses depend strongly on the functional, and whose real carriers often hop as small polarons."}}, "run_times": {"this_property": ["r²SCAN single point with band energies, 5 runs (12 atoms, 45 k-points): from 11 s (bands at 291 k-points) to 20 s (bands at 320 k-points) on 16 vCPUs, summing to 78 s.", "r²SCAN single point with band energies (12 atoms, 45 k-points, bands at 1 k-point): 11 s on 4 vCPUs (Intel Xeon).", "BoltzTraP2, band interpolation and Boltzmann transport (12 atoms, 5 bands, 605 irreducible k-points): 9 s on 4 vCPUs (AMD EPYC).", "Together these used 22 vCPU-minutes."]}}